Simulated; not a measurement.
{"formula": "Sr10Ca", "space_group": "C2/m", "property": "electric field gradients and quadrupole couplings", "method": {"name": "r²SCAN", "program": "dft", "known_error": "In our tests on 74 crystals, none a known magnet or with a U, 83 quadrupole couplings lay typically 10% from the measured ones, but small ones can be far off, and in four salts with nearly degenerate d orbitals Fe's Mössbauer splittings were mostly 1.6 to 3 times too large."}, "notes": ["The gradients are those of the magnetic state, whose order, uneven filling of the orbitals or slight distortion can give a site a gradient or an asymmetry that the structure's symmetry forbids."], "caution": "Some of these results are doubtful; see the notes after them.", "structure": {"cell": {"a": 21.885, "b": 6.066, "c": 9.585, "beta": 105.33}, "sites": [["Sr", "4i", 0.0898, 0, 0.4481], ["Sr", "4i", 0.1798, 0, 0.9087], ["Sr", "4i", 0.2739, 0, 0.3645], ["Sr", "4i", 0.3655, 0, 0.823], ["Sr", "4i", 0.4559, 0, 0.2696], ["Ca", "2a", 0, 0, 0]], "relaxed_in": "r²SCAN", "starting_structure": "a guess, made by putting other elements into another crystal's structure, and relaxing or resizing it with learned potentials"}, "values": {"sites": null}, "ground_state": {"method": "r²SCAN", "program": "dft", "energy_above_hull_meV_per_atom": 9, "magnetic_order": "ferromagnetic"}, "notes_on_the_results": {"notes": ["The gradients are for atoms at rest. Vzz is the tensor's principal value of largest size, in 10²¹ V/m², and η its asymmetry. C_Q is the size of eQVzz/h, for ⁴³Ca, which has spin 7/2 and Q = −40.8 mb (Stone, IAEA, INDC(NDS)-0833, 2021). A site's number counts its element's sites in the structure's order. None is given as a value, since a gradient at Ca didn't settle.", "The gradient at Ca didn't settle, since its Vzz of about −0.04 changes by 0.04 on a coarser mesh of k-points.", "Vzz at other sites: Sr1 −0.29, Sr2 −0.44, Sr3 −0.05, Sr4 +0.41, Sr5 +0.45. Vzz at Sr3 is unsure, since it changes much with the k-points.", "At another element's site that isn't called unsure, a coarser mesh of k-points may change the gradient by up to a quarter, or by 0.04 × 10²¹ V/m² where it is small.", "The remaining notes are on the crystal's structure and ground state.", "DFT often gives a metal weak moments that the real one lacks, so this one's may not be real."]}, "run_times": {"this_property": ["r²SCAN single point with electric field gradients, 2 runs (11 atoms, spin-polarised): 2.1 min (160 k-points) and 29 min (360 k-points) on 16 vCPUs (AMD EPYC)."]}}